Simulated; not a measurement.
{"formula": "AgAuF4", "space_group": "I4/mcm", "property": "point defect", "of": {"defect": "F vacancy"}, "method": {"name": "r²SCAN supercell at one k-point, searched from several starting structures in PBEsol, corrected for its size, and set against HSE06's band edges", "program": "VASP 6.6.1, with our DFT code for the band edges and the permittivity, and pydefect 0.10.1 for the correction", "known_error": "Seven anion vacancies' levels were 0.6 eV from measured ones on average; formation energies were 0.5 eV off for Schottky and Frenkel pairs, nearly all in halides, and a like calculation of neutral oxygen vacancies was 0.8 eV off."}, "notes": ["Charges from +1 to −3 were calculated, in a supercell of 60 atoms whose images lie 10.5 Å apart. There, at one mean-value k-point, away from Γ, VASP relaxed eight defect structures with PBEsol, and then, with r²SCAN, the best at each charge that the defect held. A relaxation stops, often at its first step in the second functional, once it is predicted to gain under 4 meV more in the first or 8 meV in the second, and that gain is counted. One that runs out of steps may have up to 50 meV left. The size correction (after Kumagai and Oba) uses a static permittivity of 5.6 to 6.9 by axis.", "The band edges are HSE06's, by our DFT code, 2.7 eV apart. Aligned by the mean electrostatic potential, HSE06's valence-band top lies 0.91 eV below r²SCAN's, and its conduction-band bottom 0.59 eV above r²SCAN's, whose gap is 1.17 eV with the supercell's settings. These values leave out spin–orbit coupling, which narrows the ground state's gap by 0.03 eV. Unless it is said below, a deep level stays put while those edges move, so its depth changes by that edge's shift.", "The remaining notes are on the crystal's structure and ground state.", "r²SCAN puts Cu's and Ag's filled d levels too high, so such a compound's gap is typically 1 to 2 eV too narrow, and can close."], "caution": "Some of these results are doubtful; see the notes after them.", "values": {"stable_charges": null, "transition_levels": null, "formation_energy_with_fermi_level_at_valence_band_top_eV": null, "formation_energy_with_fermi_level_in_mid_gap_eV": null}, "structure": {"cell": {"a": 5.731, "c": 10.746}, "sites": [["Ag", "4a", 0, 0, 0.25], ["Au", "4d", 0, 0.5, 0], ["F", "16l", 0.1709, 0.6709, 0.1277]], "relaxed_in": "r²SCAN", "starting_structure": "a measured one from the Crystallography Open Database"}, "ground_state": {"method": "r²SCAN", "program": "our DFT code", "energy_above_hull_meV_per_atom": 0, "magnetic_order": "none"}, "notes_on_the_results": {"notes": ["The defect's levels aren't settled, since at a charge of −3 a run didn't finish or didn't settle.", "The study goes on without counting those runs of the defect, so none of the numbers below is settled. That leaves no calculated state at a charge of −3, though one there may be stable. It may lie far lower, so any formation energy below may be far too high, and any charge beyond those that were calculated is a guess. As the Fermi level rises through the gap, the defect's charge goes from +1 to 0, then −1. (+1/0) lies 0.54 eV above the valence-band top and 2.12 eV below the conduction-band bottom. (0/−1) lies 1.73 eV above the valence-band top and 0.94 eV below the conduction-band bottom. But one of the defect's orbitals is on the border between those that move with their band edge and those that don't, which leaves its donor level (between 2.12 and 2.66 eV below the conduction-band bottom) unsettled.", "At a charge of +1, its nearest Au (at first 1.95 Å away) moves by under 0.05 Å on average. At a charge of 0, with one unpaired electron and 75% of the atoms' spin on one Au and one F, its nearest Au (at first 1.95 Å away) moves about 0.05 Å inwards. At a charge of −1, its nearest Au (at first 1.95 Å away) moves about 0.55 Å inwards.", "Formation energy, not settled: 1.27 eV with the Fermi level in mid-gap (0.73 eV at the valence-band top and 0.33 eV at the conduction-band bottom), under the conditions of growth that favour the defect most, with a chemical potential, counted from the element at 0 K, of −1.81 eV for F, in equilibrium with elemental Au and solid AgF from our own calculations. Under the conditions that favour it least, it costs 0.72 eV more.", "At a charge of −1 the defect can capture a hole from the valence-band top, which frees 1.73 eV. Its luminescence isn't settled, since its levels aren't, so these numbers are only for information. The atoms then move, by 12.9 amu^½ Å in mass-weighted distance, and give 0.54 eV to phonons, so the emission peaks at 1.19 eV. Of that relaxation, 0.10 eV is the correction for the cell's size, mostly for the ions' polarisation beyond it. The motion and its forces are only those within the cell. By the forces that set off that motion, the phonons' mean energy is 11 meV, and so the Huang–Rhys factor is 47. That makes the band 0.18 eV wide at half its height in the cold, and 0.40 eV at 300 K. The two states' parabolas cross 0.66 eV up, which is the classical barrier to capture without light. Any error in HSE06's gap passes into these energies.", "At a charge of −3 at least one starting structure didn't settle, or rearranged the whole cell, and is left out. (+1/0) lies inside r²SCAN's own valence band, and is in the gap only if it really stays put while that edge moves to HSE06's."]}, "run_times": {"this_property": ["Our DFT code, r²SCAN single point, 2 runs (12 atoms): 8 s (75 k-points) and 9 s (245 k-points) on 4 vCPUs (AMD EPYC).", "Our DFT code, HSE06 single point with band energies (12 atoms, 5×5×5 k-mesh, bands at 1 k-point): 54 s on 16 vCPUs (AMD EPYC).", "Our DFT code, r²SCAN single point with band energies (12 atoms, 5×5×5 k-mesh, bands at 4 k-points): 8 s on 4 vCPUs (AMD EPYC).", "Our DFT code, r²SCAN DFPT Γ-point phonons, permittivity and Born charges with their ground state (12 atoms, 147 k-points, further k-points of its own for the field's response): 42 s on 16 vCPUs (AMD EPYC).", "pydefect, finite-size charge corrections, 8 runs: 2 to 4 s each on 4 vCPUs (AMD EPYC), summing to 25 s.", "Its runs, timed or not, include those on the perfect crystal, and any on an element, but not those behind its hull of competing phases."]}}